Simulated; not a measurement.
{"material": "amorphous Ga₁O₀.₉₁N₀.₃₉ on GaN", "family": "amorphous insulators on GaN and silicon carbide", "design": {"channel": "GaN", "host": "Ga", "guest": null, "share": 0.2, "nitrogen": 0.3}, "what": "one periodic stack of amorphous Ga₁O₀.₉₁N₀.₃₉ and GaN(0001), with two interfaces", "formula": "Ga180H18N146O60", "method": "Quenched from the melt with the learned potential PET-MAD, and partly relaxed in r²SCAN with the channel's inner planes held. The barriers use this stack's line-up, HSE06 edges for the channel, and dielectric-dependent PBE0 edges for the vibrating glass. The channel is two mirrored halves, whose backs are capped with hydrogen and face each other across a gap.", "check_against_measurements": {"summary": "Barriers for holes were compared with 18 photoemission values from three groups, mostly of simple oxides on GaN. A change of insulator within one group's values was 0.63 eV off, against 1.03 eV for predicting no change, but among the metal oxides alone it was hardly better than predicting no change. Barriers for electrons failed the same check (1.6 eV off, no better than no change), and oxynitrides, the interface's own dipole and the other properties are unchecked.", "properties": {"barrier for holes": {"bar": "missed, with an error in a change of 0.63 eV, where 0.5 was allowed and predicting no change gives 1.03", "least_change_taken_as_resolved": "0.65 eV"}}, "failed": {"barrier for electrons": "an error in a change of 1.63 eV, against a bar of 0.50 and 1.60 for predicting no change"}}, "known_limit": "Against 12 measured cases on GaN and SiC, ten of this method's conduction edges were within about 0.8 eV, as often high as low. MgO's was about 3 eV too low, and that of an oxide of Al and Ti 1.5 eV too high. So a change in the barrier for electrons between insulators was no better than predicting none.", "caveats": ["By our own rule, a cell is partly crystallised if its cations' strongest Bragg peak is over half a perfect crystal's. Glassy ones have 0.15 to 0.4 of it, and some lie between.", "The hybrid's gaps of these glasses can miss those of real films by about 2 eV either way. Silica's is 9.9 eV against a measured 8.9 (Afanas'ev and Stesmans, 2000), and MgO's barriers on GaN are 2.3 eV for holes and 0.1 for electrons, against a measured 1.2 and 2.8 (Supardan and colleagues, 2019)."], "against_photoemission": "This very pair wasn't compared. In the check's Ga₂O₃ on GaN, the insulator's conduction edge over the channel's valence edge is 0.38 eV below one group's measured value, and the barrier for holes is within 0.1 eV of one group's measured value. Nitrogen moves the valence edge, and this design may miss by another amount.", "quench_ps": 13.8, "partly_crystallised": false, "strongest_bragg_peak_of_the_cations": 0.247, "barriers_ev": {"electrons": 0.024, "holes": 0.153}, "r2scan_gap_at_one_k_point_ev": 1.472, "largest_force_left_ev_angstrom": 0.034, "structure_from_learned_potential": {"lattice_angstrom": [[9.567, 5.524, 0.0], [-9.567, 5.524, 0.0], [0.0, 0.0, 48.524]], "sites_fractional": [["Ga", 0.0022, 0.4989, 0.5752], ["Ga", 0.1716, 0.8322, 0.5794], ["Ga", 0.006, 0.003, 0.5803], ["Ga", 0.1695, 0.333, 0.5784], ["Ga", 0.3436, 0.6659, 0.5799], ["Ga", 0.3386, 0.1693, 0.5795], ["Ga", 0.5083, 0.5035, 0.5777], ["Ga", 0.6724, 0.8331, 0.578], ["Ga", 0.5044, 0.9985, 0.5761], ["Ga", 0.6703, 0.335, 0.5784], ["Ga", 0.8392, 0.6699, 0.5785], ["Ga", 0.8351, 0.1659, 0.5773], ["N", 0.1722, 0.6668, 0.5654], ["N", 0.3358, 0.0007, 0.5657], ["N", 0.1715, 0.1676, 0.5658], ["N", 0.3375, 0.4967, 0.5654], ["N", 0.5042, 0.832, 0.5642], ["N", 0.5035, 0.3335, 0.5652], ["N", 0.6731, 0.6677, 0.5642], ["N", 0.8415, 0.003, 0.5651], ["N", 0.6705, 0.1694, 0.5646], ["N", 0.8362, 0.5015, 0.5646], ["N", 0.0066, 0.8368, 0.5659], ["N", 0.0033, 0.3322, 0.5648], ["Ga", 0.1685, 0.6678, 0.5249], ["Ga", 0.3331, 0.0002, 0.5251], ["Ga", 0.1671, 0.1663, 0.5253], ["Ga", 0.3338, 0.4997, 0.525], ["Ga", 0.5003, 0.8325, 0.5245], ["Ga", 0.5, 0.3331, 0.5249], ["Ga", 0.6675, 0.667, 0.5245], ["Ga", 0.8347, 1.0, 0.5249], ["Ga", 0.6673, 0.1675, 0.5244], ["Ga", 0.8329, 0.5004, 0.5244], ["Ga", 0.0009, 0.8342, 0.5253], ["Ga", 0.0006, 0.3326, 0.5243], ["N", 0.0, 0.5, 0.5115], ["N", 0.1667, 0.8333, 0.5115], ["N", 0.0, 0.0, 0.5115], ["N", 0.1667, 0.3333, 0.5115], ["N", 0.3333, 0.6667, 0.5115], ["N", 0.3333, 0.1667, 0.5115], ["N", 0.5, 0.5, 0.5115], ["N", 0.6667, 0.8333, 0.5115], ["N", 0.5, 0.0, 0.5115], ["N", 0.6667, 0.3333, 0.5115], ["N", 0.8333, 0.6667, 0.5115], ["N", 0.8333, 0.1667, 0.5115], ["Ga", 0.0, 0.5, 0.4712], ["Ga", 0.1667, 0.8333, 0.4712], ["Ga", 0.0, 0.0, 0.4712], ["Ga", 0.1667, 0.3333, 0.4712], ["Ga", 0.3333, 0.6667, 0.4712], ["Ga", 0.3333, 0.1667, 0.4712], ["Ga", 0.5, 0.5, 0.4712], ["Ga", 0.6667, 0.8333, 0.4712], ["Ga", 0.5, 0.0, 0.4712], ["Ga", 0.6667, 0.3333, 0.4712], ["Ga", 0.8333, 0.6667, 0.4712], ["Ga", 0.8333, 0.1667, 0.4712], ["N", 0.1667, 0.6667, 0.458], ["N", 0.3333, 1.0, 0.458], ["N", 0.1667, 0.1667, 0.458], ["N", 0.3333, 0.5, 0.458], ["N", 0.5, 0.8333, 0.458], ["N", 0.5, 0.3333, 0.458], ["N", 0.6667, 0.6667, 0.458], ["N", 0.8333, 1.0, 0.458], ["N", 0.6667, 0.1667, 0.458], ["N", 0.8333, 0.5, 0.458], ["N", 0.0, 0.8333, 0.458], ["N", 1.0, 0.3333, 0.458], ["Ga", 0.1667, 0.6667, 0.4176], ["Ga", 0.3333, 1.0, 0.4176], ["Ga", 0.1667, 0.1667, 0.4176], ["Ga", 0.3333, 0.5, 0.4176], ["Ga", 0.5, 0.8333, 0.4176], ["Ga", 0.5, 0.3333, 0.4176], ["Ga", 0.6667, 0.6667, 0.4176], ["Ga", 0.8333, 1.0, 0.4176], ["Ga", 0.6667, 0.1667, 0.4176], ["Ga", 0.8333, 0.5, 0.4176], ["Ga", 0.0, 0.8333, 0.4176], ["Ga", 1.0, 0.3333, 0.4176], ["N", 0.0, 0.5, 0.4045], ["N", 0.1667, 0.8333, 0.4045], ["N", 0.0, 0.0, 0.4045], ["N", 0.1667, 0.3333, 0.4045], ["N", 0.3333, 0.6667, 0.4045], ["N", 0.3333, 0.1667, 0.4045], ["N", 0.5, 0.5, 0.4045], ["N", 0.6667, 0.8333, 0.4045], ["N", 0.5, 0.0, 0.4045], ["N", 0.6667, 0.3333, 0.4045], ["N", 0.8333, 0.6667, 0.4045], ["N", 0.8333, 0.1667, 0.4045], ["Ga", 0.0, 0.5, 0.3641], ["Ga", 0.1667, 0.8333, 0.3641], ["Ga", 0.0, 0.0, 0.3641], ["Ga", 0.1667, 0.3333, 0.3641], ["Ga", 0.3333, 0.6667, 0.3641], ["Ga", 0.3333, 0.1667, 0.3641], ["Ga", 0.5, 0.5, 0.3641], ["Ga", 0.6667, 0.8333, 0.3641], ["Ga", 0.5, 0.0, 0.3641], ["Ga", 0.6667, 0.3333, 0.3641], ["Ga", 0.8333, 0.6667, 0.3641], ["Ga", 0.8333, 0.1667, 0.3641], ["N", 0.1667, 0.6667, 0.3509], ["N", 0.3333, 1.0, 0.3509], ["N", 0.1667, 0.1667, 0.3509], ["N", 0.3333, 0.5, 0.3509], ["N", 0.5, 0.8333, 0.3509], ["N", 0.5, 0.3333, 0.3509], ["N", 0.6667, 0.6667, 0.3509], ["N", 0.8333, 1.0, 0.3509], ["N", 0.6667, 0.1667, 0.3509], ["N", 0.8333, 0.5, 0.3509], ["N", 0.0, 0.8333, 0.3509], ["N", 1.0, 0.3333, 0.3509], ["H", 0.3333, 1.0, 0.3299], ["H", 0.1667, 0.1667, 0.3299], ["H", 0.3333, 0.5, 0.3299], ["H", 0.5, 0.8333, 0.3299], ["H", 0.6667, 0.6667, 0.3299], ["H", 0.6667, 0.1667, 0.3299], ["H", 0.8333, 0.5, 0.3299], ["H", 0.0, 0.8333, 0.3299], ["H", 1.0, 0.3333, 0.3299], ["Ga", 0.999, 0.4994, 0.001], ["Ga", 0.1688, 0.8436, 0.9958], ["Ga", 0.9963, 0.0016, 0.9997], ["Ga", 0.1675, 0.337, 0.9999], ["Ga", 0.3343, 0.6724, 0.9977], ["Ga", 0.3193, 0.1541, 0.0034], ["Ga", 0.4956, 0.5038, 0.998], ["Ga", 0.6682, 0.8353, 0.0034], ["Ga", 0.5007, 0.0067, 0.0004], ["Ga", 0.6637, 0.3399, 0.0001], ["Ga", 0.8314, 0.6674, 0.9999], ["Ga", 0.8341, 0.1716, 0.0009], ["N", 0.167, 0.6728, 0.0112], ["N", 0.3341, 0.9946, 0.0151], ["N", 0.16, 0.1686, 0.0139], ["N", 0.332, 0.5055, 0.0124], ["N", 0.4985, 0.8375, 0.0126], ["N", 0.4909, 0.3314, 0.0117], ["N", 0.6642, 0.6638, 0.0137], ["N", 0.8337, 0.0051, 0.0144], ["N", 0.6665, 0.1731, 0.0131], ["N", 0.8324, 0.5019, 0.0132], ["N", 0.0004, 0.8351, 0.0118], ["N", 0.0017, 0.3348, 0.0141], ["Ga", 0.1677, 0.6688, 0.0522], ["Ga", 0.3331, 0.9977, 0.0543], ["Ga", 0.1649, 0.167, 0.0539], ["Ga", 0.3334, 0.5012, 0.0529], ["Ga", 0.4986, 0.8336, 0.0533], ["Ga", 0.4991, 0.3336, 0.053], ["Ga", 0.6664, 0.6654, 0.0537], ["Ga", 0.8343, 0.0013, 0.054], ["Ga", 0.6666, 0.1673, 0.0535], ["Ga", 0.8336, 0.5004, 0.0535], ["Ga", 0.0012, 0.8336, 0.0526], ["Ga", 0.0006, 0.3334, 0.0538], ["N", 0.0, 0.5, 0.0667], ["N", 0.1667, 0.8333, 0.0667], ["N", 0.0, 0.0, 0.0667], ["N", 0.1667, 0.3333, 0.0667], ["N", 0.3333, 0.6667, 0.0667], ["N", 0.3333, 0.1667, 0.0667], ["N", 0.5, 0.5, 0.0667], ["N", 0.6667, 0.8333, 0.0667], ["N", 0.5, 0.0, 0.0667], ["N", 0.6667, 0.3333, 0.0667], ["N", 0.8333, 0.6667, 0.0667], ["N", 0.8333, 0.1667, 0.0667], ["Ga", 0.0, 0.5, 0.107], ["Ga", 0.1667, 0.8333, 0.107], ["Ga", 0.0, 0.0, 0.107], ["Ga", 0.1667, 0.3333, 0.107], ["Ga", 0.3333, 0.6667, 0.107], ["Ga", 0.3333, 0.1667, 0.107], ["Ga", 0.5, 0.5, 0.107], ["Ga", 0.6667, 0.8333, 0.107], ["Ga", 0.5, 0.0, 0.107], ["Ga", 0.6667, 0.3333, 0.107], ["Ga", 0.8333, 0.6667, 0.107], ["Ga", 0.8333, 0.1667, 0.107], ["N", 0.1667, 0.6667, 0.1202], ["N", 0.3333, 1.0, 0.1202], ["N", 0.1667, 0.1667, 0.1202], ["N", 0.3333, 0.5, 0.1202], ["N", 0.5, 0.8333, 0.1202], ["N", 0.5, 0.3333, 0.1202], ["N", 0.6667, 0.6667, 0.1202], ["N", 0.8333, 1.0, 0.1202], ["N", 0.6667, 0.1667, 0.1202], ["N", 0.8333, 0.5, 0.1202], ["N", 0.0, 0.8333, 0.1202], ["N", 1.0, 0.3333, 0.1202], ["Ga", 0.1667, 0.6667, 0.1606], ["Ga", 0.3333, 1.0, 0.1606], ["Ga", 0.1667, 0.1667, 0.1606], ["Ga", 0.3333, 0.5, 0.1606], ["Ga", 0.5, 0.8333, 0.1606], ["Ga", 0.5, 0.3333, 0.1606], ["Ga", 0.6667, 0.6667, 0.1606], ["Ga", 0.8333, 1.0, 0.1606], ["Ga", 0.6667, 0.1667, 0.1606], ["Ga", 0.8333, 0.5, 0.1606], ["Ga", 0.0, 0.8333, 0.1606], ["Ga", 1.0, 0.3333, 0.1606], ["N", 0.0, 0.5, 0.1738], ["N", 0.1667, 0.8333, 0.1738], ["N", 0.0, 0.0, 0.1738], ["N", 0.1667, 0.3333, 0.1738], ["N", 0.3333, 0.6667, 0.1738], ["N", 0.3333, 0.1667, 0.1738], ["N", 0.5, 0.5, 0.1738], ["N", 0.6667, 0.8333, 0.1738], ["N", 0.5, 0.0, 0.1738], ["N", 0.6667, 0.3333, 0.1738], ["N", 0.8333, 0.6667, 0.1738], ["N", 0.8333, 0.1667, 0.1738], ["Ga", 0.0, 0.5, 0.2141], ["Ga", 0.1667, 0.8333, 0.2141], ["Ga", 0.0, 0.0, 0.2141], ["Ga", 0.1667, 0.3333, 0.2141], ["Ga", 0.3333, 0.6667, 0.2141], ["Ga", 0.3333, 0.1667, 0.2141], ["Ga", 0.5, 0.5, 0.2141], ["Ga", 0.6667, 0.8333, 0.2141], ["Ga", 0.5, 0.0, 0.2141], ["Ga", 0.6667, 0.3333, 0.2141], ["Ga", 0.8333, 0.6667, 0.2141], ["Ga", 0.8333, 0.1667, 0.2141], ["N", 0.1667, 0.6667, 0.2273], ["N", 0.3333, 1.0, 0.2273], ["N", 0.1667, 0.1667, 0.2273], ["N", 0.3333, 0.5, 0.2273], ["N", 0.5, 0.8333, 0.2273], ["N", 0.5, 0.3333, 0.2273], ["N", 0.6667, 0.6667, 0.2273], ["N", 0.8333, 1.0, 0.2273], ["N", 0.6667, 0.1667, 0.2273], ["N", 0.8333, 0.5, 0.2273], ["N", 0.0, 0.8333, 0.2273], ["N", 1.0, 0.3333, 0.2273], ["H", 0.3333, 1.0, 0.2483], ["H", 0.1667, 0.1667, 0.2483], ["H", 0.3333, 0.5, 0.2483], ["H", 0.5, 0.8333, 0.2483], ["H", 0.6667, 0.6667, 0.2483], ["H", 0.6667, 0.1667, 0.2483], ["H", 0.8333, 0.5, 0.2483], ["H", 0.0, 0.8333, 0.2483], ["H", 1.0, 0.3333, 0.2483], ["Ga", 0.1858, 0.4632, 0.8858], ["N", 0.6722, 0.3441, 0.7588], ["O", 0.12, 0.7781, 0.9557], ["O", 0.4065, 0.914, 0.7183], ["Ga", 0.8026, 0.1111, 0.6895], ["Ga", 0.1684, 0.6493, 0.6294], ["O", 0.9563, 0.9691, 0.9621], ["N", 0.3438, 0.3839, 0.8287], ["Ga", 0.0533, 0.4367, 0.6888], ["O", 0.2637, 0.5917, 0.8563], ["Ga", 0.3035, 0.6688, 0.7777], ["O", 0.6578, 0.9745, 0.6668], ["Ga", 0.664, 0.5166, 0.9421], ["O", 0.9457, 0.6209, 0.7674], ["O", 0.8049, 0.1921, 0.811], ["O", 0.9307, 0.7689, 0.8079], ["Ga", 0.5246, 0.1774, 0.6871], ["O", 0.2135, 0.4295, 0.7016], ["O", 0.0444, 0.0086, 0.6193], ["N", 0.0496, 0.3423, 0.8535], ["Ga", 0.69, 0.6913, 0.6322], ["Ga", 0.3748, 0.1075, 0.9477], ["Ga", 0.4737, 0.2634, 0.7484], ["Ga", 0.7846, 0.0457, 0.7883], ["Ga", 0.0366, 0.9907, 0.6942], ["O", 0.9376, 0.2659, 0.6697], ["Ga", 0.0704, 0.7161, 0.7998], ["N", 0.3901, 0.2469, 0.9265], ["O", 0.8261, 0.6617, 0.961], ["O", 0.1085, 0.961, 0.7289], ["O", 0.0141, 0.4754, 0.9638], ["O", 0.6739, 0.1917, 0.9106], ["O", 0.1679, 0.1463, 0.6748], ["N", 0.4977, 0.2742, 0.8688], ["O", 0.5375, 0.5177, 0.6161], ["Ga", 0.9851, 0.3167, 0.6327], ["O", 0.5565, 0.7019, 0.8574], ["O", 0.2318, 0.8738, 0.809], ["Ga", 0.6578, 0.0207, 0.8916], ["O", 0.8239, 0.1657, 0.6163], ["Ga", 0.2728, 0.3178, 0.7918], ["O", 0.2189, 0.7587, 0.7588], ["N", 0.3251, 0.6446, 0.6175], ["N", 0.6373, 0.0481, 0.7701], ["N", 0.3385, 0.576, 0.7481], ["Ga", 0.1535, 0.3858, 0.7423], ["Ga", 0.6499, 0.2064, 0.7882], ["N", 0.4988, 0.5216, 0.9585], ["N", 0.4325, 0.7062, 0.6783], ["Ga", 0.1939, 0.1862, 0.6367], ["Ga", 0.6511, 0.8117, 0.6837], ["Ga", 0.5067, 0.3517, 0.832], ["O", 0.5229, 0.9852, 0.8665], ["O", 0.5863, 0.3536, 0.6683], ["N", 0.8315, 0.1782, 0.9614], ["O", 0.6529, 0.9122, 0.9205], ["O", 0.1494, 0.5136, 0.6563], ["Ga", 0.666, 0.9875, 0.6284], ["O", 0.822, 0.7474, 0.8599], ["Ga", 0.583, 0.0071, 0.7343], ["Ga", 0.9391, 0.6658, 0.691], ["N", 0.8507, 0.6765, 0.6185], ["Ga", 0.3203, 0.0467, 0.7961], ["N", 0.4011, 0.0141, 0.6679], ["N", 0.6883, 0.6745, 0.6707], ["O", 0.0055, 0.8378, 0.6719], ["Ga", 0.0607, 0.6113, 0.7409], ["O", 0.1237, 0.3249, 0.7785], ["Ga", 0.337, 0.3792, 0.939], ["Ga", 0.6715, 0.3338, 0.8887], ["Ga", 0.6841, 0.2033, 0.9483], ["O", 0.1029, 0.4854, 0.9169], ["O", 0.5142, 0.0051, 0.6144], ["Ga", 0.2999, 0.3052, 0.6973], ["O", 0.4215, 0.2278, 0.7115], ["N", 0.6824, 0.1718, 0.7079], ["O", 0.6096, 0.851, 0.7226], ["Ga", 0.8357, 0.506, 0.632], ["Ga", 0.5352, 0.1342, 0.8496], ["N", 0.8148, 0.0293, 0.8688], ["Ga", 0.4139, 0.592, 0.8358], ["Ga", 0.414, 0.8664, 0.6811], ["N", 0.9951, 0.4248, 0.7272], ["O", 0.3378, 0.6846, 0.9583], ["O", 0.9276, 0.5386, 0.6649], ["O", 0.749, 0.8924, 0.8122], ["Ga", 0.7905, 0.6935, 0.8955], ["O", 0.9429, 0.8597, 0.9101], ["N", 0.898, 0.9868, 0.766], ["O", 0.1283, 0.2945, 0.6172], ["Ga", 0.7222, 0.8503, 0.8494], ["Ga", 0.9785, 0.8269, 0.9462], ["Ga", 0.7867, 0.3513, 0.7264], ["O", 0.4683, 0.4823, 0.7103], ["O", 0.7366, 0.274, 0.8584], ["Ga", 0.5001, 0.5826, 0.7662], ["Ga", 0.7816, 0.8819, 0.7357], ["Ga", 0.3457, 0.5549, 0.6485], ["O", 0.3499, 0.387, 0.6562], ["O", 0.6418, 0.651, 0.9172], ["Ga", 0.5575, 0.7183, 0.9413], ["N", 0.8603, 0.9767, 0.701], ["O", 0.6691, 0.357, 0.9609], ["Ga", 0.833, 0.6281, 0.8339], ["Ga", 0.5016, 0.3521, 0.6345], ["O", 0.6766, 0.8466, 0.9663], ["O", 0.4364, 0.3865, 0.7702], ["N", 0.7845, 0.5308, 0.7145], ["O", 0.9833, 0.5977, 0.8349], ["Ga", 0.3859, 0.599, 0.7107], ["N", 0.3505, 0.1763, 0.6199], ["Ga", 0.7618, 0.5524, 0.7544], ["O", 0.7561, 0.5071, 0.9068], ["N", 0.1549, 0.1331, 0.8723], ["O", 0.1467, 0.5868, 0.7996], ["Ga", 0.2484, 0.908, 0.7337], ["O", 0.9854, 0.4798, 0.6149], ["N", 0.6865, 0.8418, 0.616], ["O", 0.1077, 0.7265, 0.7103], ["N", 0.1784, 0.8275, 0.6206], ["O", 0.6738, 0.3603, 0.6168], ["O", 0.3031, 0.4051, 0.9011], ["N", 0.6999, 0.6882, 0.7596], ["O", 0.663, 0.5078, 0.8208], ["Ga", 0.824, 0.816, 0.788], ["Ga", 0.0155, 0.8368, 0.6332], ["O", 0.4388, 0.6498, 0.7984], ["Ga", 0.3562, 0.0058, 0.6313], ["O", 0.1755, 0.2314, 0.7312], ["Ga", 0.9808, 0.0521, 0.8903], ["Ga", 0.6297, 0.5118, 0.6916], ["Ga", 0.8149, 0.0073, 0.9451], ["Ga", 0.8547, 0.2039, 0.8485], ["Ga", 0.172, 0.2671, 0.8478], ["Ga", 0.1563, 0.6266, 0.9458], ["Ga", 0.0927, 0.0829, 0.7559], ["Ga", 0.095, 0.5154, 0.8347], ["O", 0.1741, 0.3334, 0.9606], ["O", 0.1987, 0.1225, 0.7891], ["O", 0.9592, 0.1464, 0.92], ["N", 0.4982, 0.1814, 0.8134], ["O", 0.3701, 0.0703, 0.7581], ["O", 0.504, 0.0626, 0.9617], ["Ga", 0.3336, 0.2359, 0.8896], ["O", 0.2321, 0.0405, 0.9717], ["Ga", 0.0112, 0.3151, 0.9429]]}, "structure_after_r2scan": {"lattice_angstrom": [[9.567, 5.524, 0.0], [-9.567, 5.524, 0.0], [0.0, 0.0, 48.524]], "sites_fractional": [["Ga", 0.0005, 0.498, 0.5751], ["Ga", 0.1697, 0.8312, 0.5795], ["Ga", 0.0051, 0.0023, 0.5804], ["Ga", 0.1674, 0.3318, 0.5786], ["Ga", 0.3415, 0.6646, 0.58], ["Ga", 0.3369, 0.1687, 0.5795], ["Ga", 0.5068, 0.5025, 0.5779], ["Ga", 0.6708, 0.8324, 0.5783], ["Ga", 0.5029, 0.9979, 0.5762], ["Ga", 0.6688, 0.3341, 0.5784], ["Ga", 0.8375, 0.6692, 0.5786], ["Ga", 0.834, 0.1654, 0.5777], ["N", 0.1707, 0.666, 0.5654], ["N", 0.3344, 0.0, 0.5657], ["N", 0.17, 0.167, 0.5657], ["N", 0.336, 0.4957, 0.5655], ["N", 0.5027, 0.8314, 0.5643], ["N", 0.5024, 0.3329, 0.5652], ["N", 0.6716, 0.6671, 0.5643], ["N", 0.8404, 0.0025, 0.5653], ["N", 0.6695, 0.1688, 0.5647], ["N", 0.8346, 0.5009, 0.5646], ["N", 0.0051, 0.8361, 0.5658], ["N", 0.0018, 0.3314, 0.5648], ["Ga", 0.1683, 0.6677, 0.525], ["Ga", 0.3329, 0.0001, 0.5251], ["Ga", 0.1669, 0.1663, 0.5253], ["Ga", 0.3337, 0.4996, 0.5252], ["Ga", 0.5002, 0.8324, 0.5247], ["Ga", 0.5, 0.3332, 0.525], ["Ga", 0.6674, 0.667, 0.5246], ["Ga", 0.8347, 0.0001, 0.5251], ["Ga", 0.6672, 0.1674, 0.5246], ["Ga", 0.8327, 0.5004, 0.5245], ["Ga", 0.0008, 0.8341, 0.5254], ["Ga", 0.0004, 0.3325, 0.5244], ["N", 0.0, 0.5, 0.5115], ["N", 0.1667, 0.8333, 0.5115], ["N", 0.0, 0.0, 0.5115], ["N", 0.1667, 0.3333, 0.5115], ["N", 0.3333, 0.6667, 0.5115], ["N", 0.3333, 0.1667, 0.5115], ["N", 0.5, 0.5, 0.5115], ["N", 0.6667, 0.8333, 0.5115], ["N", 0.5, 0.0, 0.5115], ["N", 0.6667, 0.3333, 0.5115], ["N", 0.8333, 0.6667, 0.5115], ["N", 0.8333, 0.1667, 0.5115], ["Ga", 0.0, 0.5, 0.4712], ["Ga", 0.1667, 0.8333, 0.4712], ["Ga", 0.0, 0.0, 0.4712], ["Ga", 0.1667, 0.3333, 0.4712], ["Ga", 0.3333, 0.6667, 0.4712], ["Ga", 0.3333, 0.1667, 0.4712], ["Ga", 0.5, 0.5, 0.4712], ["Ga", 0.6667, 0.8333, 0.4712], ["Ga", 0.5, 0.0, 0.4712], ["Ga", 0.6667, 0.3333, 0.4712], ["Ga", 0.8333, 0.6667, 0.4712], ["Ga", 0.8333, 0.1667, 0.4712], ["N", 0.1667, 0.6667, 0.458], ["N", 0.3333, 1.0, 0.458], ["N", 0.1667, 0.1667, 0.458], ["N", 0.3333, 0.5, 0.458], ["N", 0.5, 0.8333, 0.458], ["N", 0.5, 0.3333, 0.458], ["N", 0.6667, 0.6667, 0.458], ["N", 0.8333, 1.0, 0.458], ["N", 0.6667, 0.1667, 0.458], ["N", 0.8333, 0.5, 0.458], ["N", 0.0, 0.8333, 0.458], ["N", 1.0, 0.3333, 0.458], ["Ga", 0.1667, 0.6667, 0.4176], ["Ga", 0.3333, 1.0, 0.4176], ["Ga", 0.1667, 0.1667, 0.4176], ["Ga", 0.3333, 0.5, 0.4176], ["Ga", 0.5, 0.8333, 0.4176], ["Ga", 0.5, 0.3333, 0.4176], ["Ga", 0.6667, 0.6667, 0.4176], ["Ga", 0.8333, 1.0, 0.4176], ["Ga", 0.6667, 0.1667, 0.4176], ["Ga", 0.8333, 0.5, 0.4176], ["Ga", 0.0, 0.8333, 0.4176], ["Ga", 1.0, 0.3333, 0.4176], ["N", 0.0, 0.5, 0.4045], ["N", 0.1667, 0.8333, 0.4045], ["N", 0.0, 0.0, 0.4045], ["N", 0.1667, 0.3333, 0.4045], ["N", 0.3333, 0.6667, 0.4045], ["N", 0.3333, 0.1667, 0.4045], ["N", 0.5, 0.5, 0.4045], ["N", 0.6667, 0.8333, 0.4045], ["N", 0.5, 0.0, 0.4045], ["N", 0.6667, 0.3333, 0.4045], ["N", 0.8333, 0.6667, 0.4045], ["N", 0.8333, 0.1667, 0.4045], ["Ga", 0.0, 0.5, 0.3641], ["Ga", 0.1667, 0.8333, 0.3641], ["Ga", 0.0, 0.0, 0.3641], ["Ga", 0.1667, 0.3333, 0.3641], ["Ga", 0.3333, 0.6667, 0.3641], ["Ga", 0.3333, 0.1667, 0.3641], ["Ga", 0.5, 0.5, 0.3641], ["Ga", 0.6667, 0.8333, 0.3641], ["Ga", 0.5, 0.0, 0.3641], ["Ga", 0.6667, 0.3333, 0.3641], ["Ga", 0.8333, 0.6667, 0.3641], ["Ga", 0.8333, 0.1667, 0.3641], ["N", 0.1667, 0.6667, 0.3509], ["N", 0.3333, 1.0, 0.3509], ["N", 0.1667, 0.1667, 0.3509], ["N", 0.3333, 0.5, 0.3509], ["N", 0.5, 0.8333, 0.3509], ["N", 0.5, 0.3333, 0.3509], ["N", 0.6667, 0.6667, 0.3509], ["N", 0.8333, 1.0, 0.3509], ["N", 0.6667, 0.1667, 0.3509], ["N", 0.8333, 0.5, 0.3509], ["N", 0.0, 0.8333, 0.3509], ["N", 1.0, 0.3333, 0.3509], ["H", 0.3333, 1.0, 0.3299], ["H", 0.1667, 0.1667, 0.3299], ["H", 0.3333, 0.5, 0.3299], ["H", 0.5, 0.8333, 0.3299], ["H", 0.6667, 0.6667, 0.3299], ["H", 0.6667, 0.1667, 0.3299], ["H", 0.8333, 0.5, 0.3299], ["H", 0.0, 0.8333, 0.3299], ["H", 1.0, 0.3333, 0.3299], ["Ga", 0.9976, 0.4981, 0.001], ["Ga", 0.1666, 0.8429, 0.9956], ["Ga", 0.9946, 0.9997, 0.9992], ["Ga", 0.1648, 0.3349, 0.9997], ["Ga", 0.3329, 0.6708, 0.9976], ["Ga", 0.3175, 0.1517, 0.0034], ["Ga", 0.4923, 0.5, 0.998], ["Ga", 0.6664, 0.8332, 0.0032], ["Ga", 0.4984, 0.0052, 0.0005], ["Ga", 0.6617, 0.3379, 0.9999], ["Ga", 0.8288, 0.6653, 0.9996], ["Ga", 0.8317, 0.1698, 0.0007], ["N", 0.1662, 0.6722, 0.011], ["N", 0.3323, 0.9927, 0.0154], ["N", 0.1583, 0.1668, 0.0137], ["N", 0.3295, 0.5037, 0.0124], ["N", 0.4971, 0.836, 0.0125], ["N", 0.4891, 0.3289, 0.012], ["N", 0.6619, 0.6615, 0.0136], ["N", 0.832, 0.0032, 0.0142], ["N", 0.6646, 0.1717, 0.0132], ["N", 0.831, 0.5005, 0.0131], ["N", 0.9982, 0.8331, 0.0117], ["N", 0.9997, 0.3331, 0.0141], ["Ga", 0.1677, 0.6689, 0.0521], ["Ga", 0.333, 0.9976, 0.0544], ["Ga", 0.1645, 0.1669, 0.0538], ["Ga", 0.333, 0.5009, 0.0529], ["Ga", 0.4984, 0.8335, 0.0532], ["Ga", 0.4988, 0.3334, 0.053], ["Ga", 0.6662, 0.6652, 0.0536], ["Ga", 0.8342, 0.0012, 0.0538], ["Ga", 0.6664, 0.1673, 0.0535], ["Ga", 0.8333, 0.5003, 0.0534], ["Ga", 0.0007, 0.8333, 0.0525], ["Ga", 0.0004, 0.3331, 0.0538], ["N", 0.0, 0.5, 0.0667], ["N", 0.1667, 0.8333, 0.0667], ["N", 0.0, 0.0, 0.0667], ["N", 0.1667, 0.3333, 0.0667], ["N", 0.3333, 0.6667, 0.0667], ["N", 0.3333, 0.1667, 0.0667], ["N", 0.5, 0.5, 0.0667], ["N", 0.6667, 0.8333, 0.0667], ["N", 0.5, 0.0, 0.0667], ["N", 0.6667, 0.3333, 0.0667], ["N", 0.8333, 0.6667, 0.0667], ["N", 0.8333, 0.1667, 0.0667], ["Ga", 0.0, 0.5, 0.107], ["Ga", 0.1667, 0.8333, 0.107], ["Ga", 0.0, 0.0, 0.107], ["Ga", 0.1667, 0.3333, 0.107], ["Ga", 0.3333, 0.6667, 0.107], ["Ga", 0.3333, 0.1667, 0.107], ["Ga", 0.5, 0.5, 0.107], ["Ga", 0.6667, 0.8333, 0.107], ["Ga", 0.5, 0.0, 0.107], ["Ga", 0.6667, 0.3333, 0.107], ["Ga", 0.8333, 0.6667, 0.107], ["Ga", 0.8333, 0.1667, 0.107], ["N", 0.1667, 0.6667, 0.1202], ["N", 0.3333, 1.0, 0.1202], ["N", 0.1667, 0.1667, 0.1202], ["N", 0.3333, 0.5, 0.1202], ["N", 0.5, 0.8333, 0.1202], ["N", 0.5, 0.3333, 0.1202], ["N", 0.6667, 0.6667, 0.1202], ["N", 0.8333, 1.0, 0.1202], ["N", 0.6667, 0.1667, 0.1202], ["N", 0.8333, 0.5, 0.1202], ["N", 0.0, 0.8333, 0.1202], ["N", 1.0, 0.3333, 0.1202], ["Ga", 0.1667, 0.6667, 0.1606], ["Ga", 0.3333, 1.0, 0.1606], ["Ga", 0.1667, 0.1667, 0.1606], ["Ga", 0.3333, 0.5, 0.1606], ["Ga", 0.5, 0.8333, 0.1606], ["Ga", 0.5, 0.3333, 0.1606], ["Ga", 0.6667, 0.6667, 0.1606], ["Ga", 0.8333, 1.0, 0.1606], ["Ga", 0.6667, 0.1667, 0.1606], ["Ga", 0.8333, 0.5, 0.1606], ["Ga", 0.0, 0.8333, 0.1606], ["Ga", 1.0, 0.3333, 0.1606], ["N", 0.0, 0.5, 0.1738], ["N", 0.1667, 0.8333, 0.1738], ["N", 0.0, 0.0, 0.1738], ["N", 0.1667, 0.3333, 0.1738], ["N", 0.3333, 0.6667, 0.1738], ["N", 0.3333, 0.1667, 0.1738], ["N", 0.5, 0.5, 0.1738], ["N", 0.6667, 0.8333, 0.1738], ["N", 0.5, 0.0, 0.1738], ["N", 0.6667, 0.3333, 0.1738], ["N", 0.8333, 0.6667, 0.1738], ["N", 0.8333, 0.1667, 0.1738], ["Ga", 0.0, 0.5, 0.2141], ["Ga", 0.1667, 0.8333, 0.2141], ["Ga", 0.0, 0.0, 0.2141], ["Ga", 0.1667, 0.3333, 0.2141], ["Ga", 0.3333, 0.6667, 0.2141], ["Ga", 0.3333, 0.1667, 0.2141], ["Ga", 0.5, 0.5, 0.2141], ["Ga", 0.6667, 0.8333, 0.2141], ["Ga", 0.5, 0.0, 0.2141], ["Ga", 0.6667, 0.3333, 0.2141], ["Ga", 0.8333, 0.6667, 0.2141], ["Ga", 0.8333, 0.1667, 0.2141], ["N", 0.1667, 0.6667, 0.2273], ["N", 0.3333, 1.0, 0.2273], ["N", 0.1667, 0.1667, 0.2273], ["N", 0.3333, 0.5, 0.2273], ["N", 0.5, 0.8333, 0.2273], ["N", 0.5, 0.3333, 0.2273], ["N", 0.6667, 0.6667, 0.2273], ["N", 0.8333, 1.0, 0.2273], ["N", 0.6667, 0.1667, 0.2273], ["N", 0.8333, 0.5, 0.2273], ["N", 0.0, 0.8333, 0.2273], ["N", 1.0, 0.3333, 0.2273], ["H", 0.3333, 1.0, 0.2483], ["H", 0.1667, 0.1667, 0.2483], ["H", 0.3333, 0.5, 0.2483], ["H", 0.5, 0.8333, 0.2483], ["H", 0.6667, 0.6667, 0.2483], ["H", 0.6667, 0.1667, 0.2483], ["H", 0.8333, 0.5, 0.2483], ["H", 0.0, 0.8333, 0.2483], ["H", 1.0, 0.3333, 0.2483], ["Ga", 0.1765, 0.4552, 0.8854], ["N", 0.6627, 0.3401, 0.7589], ["O", 0.115, 0.773, 0.9547], ["O", 0.398, 0.9117, 0.7181], ["Ga", 0.7942, 0.1063, 0.6897], ["Ga", 0.1644, 0.6468, 0.6294], ["O", 0.951, 0.9645, 0.9619], ["N", 0.3307, 0.3771, 0.8285], ["Ga", 0.0446, 0.4308, 0.6889], ["O", 0.2523, 0.5836, 0.856], ["Ga", 0.292, 0.6615, 0.7776], ["O", 0.6498, 0.9704, 0.6669], ["Ga", 0.6543, 0.514, 0.942], ["O", 0.9363, 0.6164, 0.7673], ["O", 0.7927, 0.1861, 0.8113], ["O", 0.9161, 0.7605, 0.8081], ["Ga", 0.5173, 0.1738, 0.6873], ["O", 0.2051, 0.4236, 0.7012], ["O", 0.042, 0.0065, 0.6192], ["N", 0.0371, 0.3351, 0.8537], ["Ga", 0.6866, 0.6893, 0.6324], ["Ga", 0.3684, 0.0996, 0.9473], ["Ga", 0.4644, 0.2582, 0.7485], ["Ga", 0.7734, 0.0408, 0.7882], ["Ga", 0.0277, 0.9859, 0.6941], ["O", 0.9299, 0.2605, 0.67], ["Ga", 0.0579, 0.7106, 0.8001], ["N", 0.3773, 0.2356, 0.926], ["O", 0.8198, 0.6572, 0.9607], ["O", 0.0983, 0.9551, 0.7289], ["O", 0.0147, 0.4728, 0.964], ["O", 0.6616, 0.1869, 0.9108], ["O", 0.1603, 0.1418, 0.6749], ["N", 0.4825, 0.2662, 0.8687], ["O", 0.5352, 0.5154, 0.6162], ["Ga", 0.9838, 0.3172, 0.6333], ["O", 0.5417, 0.6984, 0.8575], ["O", 0.2159, 0.8707, 0.8096], ["Ga", 0.6441, 0.0145, 0.8916], ["O", 0.8214, 0.1656, 0.6166], ["Ga", 0.2621, 0.3129, 0.7914], ["O", 0.2106, 0.7546, 0.7588], ["N", 0.3209, 0.642, 0.6176], ["N", 0.6257, 0.0431, 0.7703], ["N", 0.3275, 0.5703, 0.7479], ["Ga", 0.1437, 0.3816, 0.7423], ["Ga", 0.6384, 0.2012, 0.7882], ["N", 0.4896, 0.5128, 0.9588], ["N", 0.4239, 0.7015, 0.6782], ["Ga", 0.191, 0.1854, 0.6369], ["Ga", 0.6418, 0.8068, 0.6838], ["Ga", 0.4924, 0.3442, 0.8319], ["O", 0.505, 0.9787, 0.8676], ["O", 0.5797, 0.3498, 0.6684], ["N", 0.8253, 0.174, 0.9614], ["O", 0.6397, 0.9103, 0.9212], ["O", 0.1399, 0.5053, 0.6559], ["Ga", 0.663, 0.9871, 0.6287], ["O", 0.8067, 0.7408, 0.8598], ["Ga", 0.574, 0.0034, 0.7343], ["Ga", 0.9302, 0.661, 0.691], ["N", 0.8477, 0.675, 0.6185], ["Ga", 0.3088, 0.0416, 0.7959], ["N", 0.3949, 0.0113, 0.6678], ["N", 0.6821, 0.6713, 0.6709], ["O", 0.9983, 0.8337, 0.6719], ["Ga", 0.0517, 0.6077, 0.7409], ["O", 0.1146, 0.3248, 0.7788], ["Ga", 0.329, 0.3704, 0.9389], ["Ga", 0.6551, 0.3263, 0.8887], ["Ga", 0.6779, 0.1995, 0.9481], ["O", 0.0985, 0.4818, 0.9168], ["O", 0.5106, 0.0027, 0.6144], ["Ga", 0.2908, 0.2998, 0.6977], ["O", 0.4132, 0.2235, 0.7116], ["N", 0.6743, 0.1676, 0.708], ["O", 0.6003, 0.8474, 0.7227], ["Ga", 0.8323, 0.5042, 0.6319], ["Ga", 0.5208, 0.127, 0.8496], ["N", 0.7998, 0.0225, 0.8689], ["Ga", 0.4026, 0.5849, 0.8353], ["Ga", 0.4089, 0.8641, 0.6811], ["N", 0.9871, 0.4211, 0.7273], ["O", 0.338, 0.6817, 0.9576], ["O", 0.9195, 0.5332, 0.6652], ["O", 0.7369, 0.8874, 0.8122], ["Ga", 0.773, 0.6878, 0.8954], ["O", 0.9279, 0.8532, 0.9099], ["N", 0.8872, 0.9818, 0.7661], ["O", 0.1235, 0.2912, 0.617], ["Ga", 0.7086, 0.8446, 0.8492], ["Ga", 0.9708, 0.8218, 0.9454], ["Ga", 0.7776, 0.3469, 0.7266], ["O", 0.4601, 0.4785, 0.7102], ["O", 0.7221, 0.2664, 0.8585], ["Ga", 0.4896, 0.5772, 0.7659], ["Ga", 0.7716, 0.8764, 0.7357], ["Ga", 0.3395, 0.5509, 0.6487], ["O", 0.3429, 0.3822, 0.6559], ["O", 0.6277, 0.6493, 0.9176], ["Ga", 0.5418, 0.7144, 0.9417], ["N", 0.8512, 0.9708, 0.701], ["O", 0.663, 0.3529, 0.961], ["Ga", 0.8199, 0.621, 0.8342], ["Ga", 0.4977, 0.3492, 0.6346], ["O", 0.6712, 0.8391, 0.9661], ["O", 0.4258, 0.3812, 0.77], ["N", 0.7759, 0.526, 0.7146], ["O", 0.9696, 0.5896, 0.8351], ["Ga", 0.3765, 0.5935, 0.7106], ["N", 0.3468, 0.1746, 0.6198], ["Ga", 0.7522, 0.5484, 0.7543], ["O", 0.7392, 0.5015, 0.9065], ["N", 0.1406, 0.1242, 0.8718], ["O", 0.1378, 0.5851, 0.8002], ["Ga", 0.2391, 0.9029, 0.7336], ["O", 0.9818, 0.4792, 0.6146], ["N", 0.6814, 0.8395, 0.6164], ["O", 0.0991, 0.7225, 0.7103], ["N", 0.1752, 0.8255, 0.6206], ["O", 0.6709, 0.3586, 0.6167], ["O", 0.2919, 0.3959, 0.9011], ["N", 0.6897, 0.6837, 0.7594], ["O", 0.6493, 0.5007, 0.8213], ["Ga", 0.8117, 0.8105, 0.7881], ["Ga", 0.0124, 0.8351, 0.6333], ["O", 0.4283, 0.6433, 0.7982], ["Ga", 0.3525, 0.0043, 0.6313], ["O", 0.1655, 0.2265, 0.7316], ["Ga", 0.9666, 0.0441, 0.8898], ["Ga", 0.6213, 0.5072, 0.6917], ["Ga", 0.8056, 0.0015, 0.9448], ["Ga", 0.8416, 0.1981, 0.8487], ["Ga", 0.1586, 0.2589, 0.8474], ["Ga", 0.1526, 0.6231, 0.9452], ["Ga", 0.0815, 0.0759, 0.7558], ["Ga", 0.0826, 0.5087, 0.8347], ["O", 0.167, 0.3271, 0.9606], ["O", 0.1873, 0.1177, 0.789], ["O", 0.9498, 0.1402, 0.9199], ["N", 0.4858, 0.1752, 0.8134], ["O", 0.3585, 0.065, 0.7581], ["O", 0.4986, 0.058, 0.962], ["Ga", 0.3187, 0.2269, 0.8893], ["O", 0.2289, 0.0353, 0.9721], ["Ga", 0.0048, 0.3093, 0.9427]]}, "definitions": "The barrier for holes is the channel's valence edge less the insulator's, and that for electrons is the insulator's conduction edge less the channel's. By our own rule, the glass's valence edge passes over one filled level for every 20 anions, which in oxides usually puts it 0.2 to 0.7 eV under the highest, and with nitrogen can put it further. Its conduction edge passes over up to as many empty levels that are spread over fewer than ten atoms.", "run_times": ["r²SCAN and HSE06 on the channel's crystal (4 atoms): 11 s on 16 vCPUs (Intel Xeon).", "melt, quench and vibrations of the glass with PET-MAD, 6 runs (129 atoms): 2,944 to 3,300 s each on 4 vCPUs (AMD EPYC).", "r²SCAN relaxation of the glass in the DFT code, 6 runs (129 atoms): 248 to 1,184 s each on 16 vCPUs (Intel Xeon).", "levels of the glass in the DFT code, once with HSE06 and twice with dielectric-dependent PBE0, 6 runs (129 atoms): 490 to 1,210 s each on 16 vCPUs (AMD EPYC, Intel Xeon).", "melt and quench of the insulator on the channel with PET-MAD, 10 runs (314 atoms): 1,257 to 2,028 s each on 16 vCPUs (AMD EPYC, Intel Xeon).", "r²SCAN relaxation of the stack in the DFT code, 10 runs (404 atoms): 375 to 792 s each on 16 vCPUs (AMD EPYC, Intel Xeon)."]}